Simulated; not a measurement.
{"material": "amorphous Si₀.₇Zr₀.₃O₂ on 4H-SiC", "family": "amorphous insulators on GaN and silicon carbide", "design": {"channel": "4H-SiC", "host": "Si", "guest": "Zr", "share": 0.3, "nitrogen": 0}, "what": "one periodic stack of amorphous Si₀.₇Zr₀.₃O₂ and 4H-SiC(0001), with two interfaces", "formula": "Zr10C120H24O80Si144", "method": "Quenched from the melt with the learned potential PET-MAD, and partly relaxed in r²SCAN with the channel's inner planes held. The barriers use this stack's line-up, HSE06 edges for the channel, and dielectric-dependent PBE0 edges for the vibrating glass. The channel is two mirrored halves, whose backs are capped with hydrogen and face each other across a gap.", "check_against_measurements": {"summary": "Barriers for holes were compared with 18 photoemission values from three groups, mostly of simple oxides on GaN. A change of insulator within one group's values was 0.63 eV off, against 1.03 eV for predicting no change, but among the metal oxides alone it was hardly better than predicting no change. Barriers for electrons failed the same check (1.6 eV off, no better than no change), and oxynitrides, the interface's own dipole and the other properties are unchecked.", "properties": {"barrier for holes": {"bar": "missed, with an error in a change of 0.63 eV, where 0.5 was allowed and predicting no change gives 1.03", "least_change_taken_as_resolved": "0.65 eV"}}, "failed": {"barrier for electrons": "an error in a change of 1.63 eV, against a bar of 0.50 and 1.60 for predicting no change"}}, "known_limit": "Against 12 measured cases on GaN and SiC, ten of this method's conduction edges were within about 0.8 eV, as often high as low. MgO's was about 3 eV too low, and that of an oxide of Al and Ti 1.5 eV too high. So a change in the barrier for electrons between insulators was no better than predicting none.", "caveats": ["By our own rule, a cell is partly crystallised if its cations' strongest Bragg peak is over half a perfect crystal's. Glassy ones have 0.15 to 0.4 of it, and some lie between.", "The hybrid's gaps of these glasses can miss those of real films by about 2 eV either way. Silica's is 9.9 eV against a measured 8.9 (Afanas'ev and Stesmans, 2000), and MgO's barriers on GaN are 2.3 eV for holes and 0.1 for electrons, against a measured 1.2 and 2.8 (Supardan and colleagues, 2019)."], "against_photoemission": "This very pair wasn't compared. In the check's SiO₂ on 4H-SiC, the insulator's conduction edge over the channel's valence edge is 0.13 eV above one group's measured value, and the barrier for holes is 0.88 eV above one group's measured value. This design may miss by another amount.", "quench_ps": 13.8, "partly_crystallised": false, "strongest_bragg_peak_of_the_cations": 0.2, "barriers_ev": {"electrons": 2.294, "holes": 2.76}, "r2scan_gap_at_one_k_point_ev": 3.047, "largest_force_left_ev_angstrom": 0.063, "structure_from_learned_potential": {"lattice_angstrom": [[9.228, 5.328, 0.0], [-9.228, 5.328, 0.0], [0.0, 0.0, 45.453]], "sites_fractional": [["Si", 0.996, 0.5025, 0.604], ["Si", 0.1719, 0.8453, 0.6045], ["Si", 0.9997, 0.0028, 0.6034], ["Si", 0.1609, 0.3362, 0.6004], ["Si", 0.3334, 0.6682, 0.604], ["Si", 0.3299, 0.1747, 0.6006], ["Si", 0.4927, 0.4982, 0.6], ["Si", 0.6629, 0.8259, 0.6037], ["Si", 0.4968, 0.0019, 0.6026], ["Si", 0.6629, 0.3363, 0.6036], ["Si", 0.833, 0.6667, 0.6007], ["Si", 0.8288, 0.1685, 0.6053], ["C", 0.1666, 0.672, 0.5913], ["C", 0.3339, 0.0069, 0.5886], ["C", 0.1606, 0.1678, 0.5876], ["C", 0.3287, 0.5025, 0.5873], ["C", 0.5012, 0.835, 0.5899], ["C", 0.4993, 0.3355, 0.5876], ["C", 0.6645, 0.6651, 0.5884], ["C", 0.8292, 0.9991, 0.5914], ["C", 0.6646, 0.1686, 0.5902], ["C", 0.8312, 0.5006, 0.5884], ["C", 0.0011, 0.8363, 0.5897], ["C", 0.9936, 0.3342, 0.5897], ["Si", 0.1666, 0.6678, 0.5486], ["Si", 0.3335, 0.001, 0.5473], ["Si", 0.1653, 0.1664, 0.5468], ["Si", 0.3323, 0.5007, 0.5467], ["Si", 0.5006, 0.8336, 0.5479], ["Si", 0.5003, 0.3335, 0.5468], ["Si", 0.6662, 0.6665, 0.547], ["Si", 0.8323, 0.0001, 0.5484], ["Si", 0.6665, 0.1671, 0.5481], ["Si", 0.833, 0.4998, 0.5473], ["Si", 0.001, 0.8341, 0.5477], ["Si", 0.9983, 0.3333, 0.5478], ["C", 0.1667, 0.5, 0.5338], ["C", 0.3333, 0.8333, 0.5338], ["C", 0.1667, 1.0, 0.5338], ["C", 0.3333, 0.3333, 0.5338], ["C", 0.5, 0.6667, 0.5338], ["C", 0.5, 0.1667, 0.5338], ["C", 0.6667, 0.5, 0.5338], ["C", 0.8333, 0.8333, 0.5338], ["C", 0.6667, 1.0, 0.5338], ["C", 0.8333, 0.3333, 0.5338], ["C", 0.0, 0.6667, 0.5338], ["C", 0.0, 0.1667, 0.5338], ["Si", 0.1667, 0.5, 0.4921], ["Si", 0.3333, 0.8333, 0.4921], ["Si", 0.1667, 1.0, 0.4921], ["Si", 0.3333, 0.3333, 0.4921], ["Si", 0.5, 0.6667, 0.4921], ["Si", 0.5, 0.1667, 0.4921], ["Si", 0.6667, 0.5, 0.4921], ["Si", 0.8333, 0.8333, 0.4921], ["Si", 0.6667, 1.0, 0.4921], ["Si", 0.8333, 0.3333, 0.4921], ["Si", 0.0, 0.6667, 0.4921], ["Si", 0.0, 0.1667, 0.4921], ["C", 0.1667, 0.6667, 0.4782], ["C", 0.3333, 0.0, 0.4782], ["C", 0.1667, 0.1667, 0.4782], ["C", 0.3333, 0.5, 0.4782], ["C", 0.5, 0.8333, 0.4782], ["C", 0.5, 0.3333, 0.4782], ["C", 0.6667, 0.6667, 0.4782], ["C", 0.8333, 0.0, 0.4782], ["C", 0.6667, 0.1667, 0.4782], ["C", 0.8333, 0.5, 0.4782], ["C", 0.0, 0.8333, 0.4782], ["C", 0.0, 0.3333, 0.4782], ["Si", 0.1667, 0.6667, 0.4367], ["Si", 0.3333, 0.0, 0.4367], ["Si", 0.1667, 0.1667, 0.4367], ["Si", 0.3333, 0.5, 0.4367], ["Si", 0.5, 0.8333, 0.4367], ["Si", 0.5, 0.3333, 0.4367], ["Si", 0.6667, 0.6667, 0.4367], ["Si", 0.8333, 0.0, 0.4367], ["Si", 0.6667, 0.1667, 0.4367], ["Si", 0.8333, 0.5, 0.4367], ["Si", 0.0, 0.8333, 0.4367], ["Si", 0.0, 0.3333, 0.4367], ["C", 1.0, 0.5, 0.423], ["C", 0.1667, 0.8333, 0.423], ["C", 0.0, 0.0, 0.423], ["C", 0.1667, 0.3333, 0.423], ["C", 0.3333, 0.6667, 0.423], ["C", 0.3333, 0.1667, 0.423], ["C", 0.5, 0.5, 0.423], ["C", 0.6667, 0.8333, 0.423], ["C", 0.5, 1.0, 0.423], ["C", 0.6667, 0.3333, 0.423], ["C", 0.8333, 0.6667, 0.423], ["C", 0.8333, 0.1667, 0.423], ["Si", 1.0, 0.5, 0.3813], ["Si", 0.1667, 0.8333, 0.3813], ["Si", 0.0, 0.0, 0.3813], ["Si", 0.1667, 0.3333, 0.3813], ["Si", 0.3333, 0.6667, 0.3813], ["Si", 0.3333, 0.1667, 0.3813], ["Si", 0.5, 0.5, 0.3813], ["Si", 0.6667, 0.8333, 0.3813], ["Si", 0.5, 1.0, 0.3813], ["Si", 0.6667, 0.3333, 0.3813], ["Si", 0.8333, 0.6667, 0.3813], ["Si", 0.8333, 0.1667, 0.3813], ["C", 0.1667, 0.6667, 0.3675], ["C", 0.3333, 0.0, 0.3675], ["C", 0.1667, 0.1667, 0.3675], ["C", 0.3333, 0.5, 0.3675], ["C", 0.5, 0.8333, 0.3675], ["C", 0.5, 0.3333, 0.3675], ["C", 0.6667, 0.6667, 0.3675], ["C", 0.8333, 0.0, 0.3675], ["C", 0.6667, 0.1667, 0.3675], ["C", 0.8333, 0.5, 0.3675], ["C", 0.0, 0.8333, 0.3675], ["C", 0.0, 0.3333, 0.3675], ["H", 0.1667, 0.6667, 0.3439], ["H", 0.3333, 0.0, 0.3439], ["H", 0.1667, 0.1667, 0.3439], ["H", 0.3333, 0.5, 0.3439], ["H", 0.5, 0.8333, 0.3439], ["H", 0.5, 0.3333, 0.3439], ["H", 0.6667, 0.6667, 0.3439], ["H", 0.8333, 0.0, 0.3439], ["H", 0.6667, 0.1667, 0.3439], ["H", 0.8333, 0.5, 0.3439], ["H", 0.0, 0.8333, 0.3439], ["H", 0.0, 0.3333, 0.3439], ["Si", 0.9984, 0.503, 0.0003], ["Si", 0.1726, 0.8345, 0.0001], ["Si", 0.9968, 0.996, 0.0002], ["Si", 0.1679, 0.3377, 0.9999], ["Si", 0.333, 0.6693, 0.9994], ["Si", 0.3245, 0.1611, 0.9976], ["Si", 0.501, 0.5021, 0.9987], ["Si", 0.668, 0.8344, 0.0016], ["Si", 0.5086, 0.0074, 0.0008], ["Si", 0.6689, 0.3311, 0.9996], ["Si", 0.8319, 0.668, 0.0002], ["Si", 0.8422, 0.1705, 0.0018], ["C", 0.1674, 0.667, 0.014], ["C", 0.3371, 0.0025, 0.0134], ["C", 0.1625, 0.1662, 0.0131], ["C", 0.3355, 0.5039, 0.0134], ["C", 0.5002, 0.8351, 0.0131], ["C", 0.4978, 0.3306, 0.0113], ["C", 0.6661, 0.6663, 0.0145], ["C", 0.8348, 0.0001, 0.0149], ["C", 0.6733, 0.1699, 0.015], ["C", 0.831, 0.5011, 0.0134], ["C", 0.0033, 0.833, 0.0134], ["C", 0.0037, 0.3395, 0.0145], ["Si", 0.1669, 0.6665, 0.0555], ["Si", 0.334, 0.0009, 0.0551], ["Si", 0.1658, 0.1664, 0.055], ["Si", 0.3338, 0.501, 0.0551], ["Si", 0.4996, 0.8333, 0.0553], ["Si", 0.4992, 0.3326, 0.0543], ["Si", 0.6663, 0.6661, 0.0556], ["Si", 0.8339, 0.0001, 0.056], ["Si", 0.6677, 0.1673, 0.0559], ["Si", 0.8326, 0.5001, 0.0553], ["Si", 0.0008, 0.8334, 0.0553], ["Si", 0.0009, 0.3348, 0.0557], ["C", 0.1667, 0.5, 0.0691], ["C", 0.3333, 0.8333, 0.0691], ["C", 0.1667, 1.0, 0.0691], ["C", 0.3333, 0.3333, 0.0691], ["C", 0.5, 0.6667, 0.0691], ["C", 0.5, 0.1667, 0.0691], ["C", 0.6667, 0.5, 0.0691], ["C", 0.8333, 0.8333, 0.0691], ["C", 0.6667, 1.0, 0.0691], ["C", 0.8333, 0.3333, 0.0691], ["C", 0.0, 0.6667, 0.0691], ["C", 0.0, 0.1667, 0.0691], ["Si", 0.1667, 0.5, 0.1108], ["Si", 0.3333, 0.8333, 0.1108], ["Si", 0.1667, 1.0, 0.1108], ["Si", 0.3333, 0.3333, 0.1108], ["Si", 0.5, 0.6667, 0.1108], ["Si", 0.5, 0.1667, 0.1108], ["Si", 0.6667, 0.5, 0.1108], ["Si", 0.8333, 0.8333, 0.1108], ["Si", 0.6667, 1.0, 0.1108], ["Si", 0.8333, 0.3333, 0.1108], ["Si", 0.0, 0.6667, 0.1108], ["Si", 0.0, 0.1667, 0.1108], ["C", 0.1667, 0.6667, 0.1247], ["C", 0.3333, 0.0, 0.1247], ["C", 0.1667, 0.1667, 0.1247], ["C", 0.3333, 0.5, 0.1247], ["C", 0.5, 0.8333, 0.1247], ["C", 0.5, 0.3333, 0.1247], ["C", 0.6667, 0.6667, 0.1247], ["C", 0.8333, 0.0, 0.1247], ["C", 0.6667, 0.1667, 0.1247], ["C", 0.8333, 0.5, 0.1247], ["C", 0.0, 0.8333, 0.1247], ["C", 0.0, 0.3333, 0.1247], ["Si", 0.1667, 0.6667, 0.1662], ["Si", 0.3333, 0.0, 0.1662], ["Si", 0.1667, 0.1667, 0.1662], ["Si", 0.3333, 0.5, 0.1662], ["Si", 0.5, 0.8333, 0.1662], ["Si", 0.5, 0.3333, 0.1662], ["Si", 0.6667, 0.6667, 0.1662], ["Si", 0.8333, 0.0, 0.1662], ["Si", 0.6667, 0.1667, 0.1662], ["Si", 0.8333, 0.5, 0.1662], ["Si", 0.0, 0.8333, 0.1662], ["Si", 0.0, 0.3333, 0.1662], ["C", 1.0, 0.5, 0.1799], ["C", 0.1667, 0.8333, 0.1799], ["C", 0.0, 0.0, 0.1799], ["C", 0.1667, 0.3333, 0.1799], ["C", 0.3333, 0.6667, 0.1799], ["C", 0.3333, 0.1667, 0.1799], ["C", 0.5, 0.5, 0.1799], ["C", 0.6667, 0.8333, 0.1799], ["C", 0.5, 1.0, 0.1799], ["C", 0.6667, 0.3333, 0.1799], ["C", 0.8333, 0.6667, 0.1799], ["C", 0.8333, 0.1667, 0.1799], ["Si", 1.0, 0.5, 0.2216], ["Si", 0.1667, 0.8333, 0.2216], ["Si", 0.0, 0.0, 0.2216], ["Si", 0.1667, 0.3333, 0.2216], ["Si", 0.3333, 0.6667, 0.2216], ["Si", 0.3333, 0.1667, 0.2216], ["Si", 0.5, 0.5, 0.2216], ["Si", 0.6667, 0.8333, 0.2216], ["Si", 0.5, 1.0, 0.2216], ["Si", 0.6667, 0.3333, 0.2216], ["Si", 0.8333, 0.6667, 0.2216], ["Si", 0.8333, 0.1667, 0.2216], ["C", 0.1667, 0.6667, 0.2355], ["C", 0.3333, 0.0, 0.2355], ["C", 0.1667, 0.1667, 0.2355], ["C", 0.3333, 0.5, 0.2355], ["C", 0.5, 0.8333, 0.2355], ["C", 0.5, 0.3333, 0.2355], ["C", 0.6667, 0.6667, 0.2355], ["C", 0.8333, 0.0, 0.2355], ["C", 0.6667, 0.1667, 0.2355], ["C", 0.8333, 0.5, 0.2355], ["C", 0.0, 0.8333, 0.2355], ["C", 0.0, 0.3333, 0.2355], ["H", 0.1667, 0.6667, 0.259], ["H", 0.3333, 0.0, 0.259], ["H", 0.1667, 0.1667, 0.259], ["H", 0.3333, 0.5, 0.259], ["H", 0.5, 0.8333, 0.259], ["H", 0.5, 0.3333, 0.259], ["H", 0.6667, 0.6667, 0.259], ["H", 0.8333, 0.0, 0.259], ["H", 0.6667, 0.1667, 0.259], ["H", 0.8333, 0.5, 0.259], ["H", 0.0, 0.8333, 0.259], ["H", 0.0, 0.3333, 0.259], ["O", 0.8541, 0.783, 0.8645], ["Si", 0.6253, 0.1695, 0.9435], ["O", 0.2885, 0.2866, 0.913], ["O", 0.6589, 0.9845, 0.6824], ["Zr", 0.3327, 0.4571, 0.9341], ["O", 0.9894, 0.5151, 0.9648], ["O", 0.1739, 0.3488, 0.9644], ["Si", 0.792, 0.803, 0.7702], ["O", 0.6549, 0.7845, 0.6408], ["O", 0.1088, 0.9878, 0.6938], ["O", 0.2962, 0.7622, 0.788], ["O", 0.9491, 0.1139, 0.685], ["Si", 0.2988, 0.6111, 0.7895], ["O", 0.1913, 0.8305, 0.9642], ["Zr", 0.2524, 0.5523, 0.8628], ["O", 0.9141, 0.434, 0.7461], ["O", 0.9138, 0.4409, 0.8056], ["Si", 0.4123, 0.2716, 0.8184], ["O", 0.5956, 0.6971, 0.8661], ["O", 0.3534, 0.675, 0.6392], ["O", 0.5146, 0.2912, 0.7903], ["O", 0.9824, 0.1195, 0.9194], ["Si", 0.3377, 0.8685, 0.7598], ["Zr", 0.7012, 0.0889, 0.8542], ["O", 0.364, 0.1144, 0.8333], ["O", 0.8765, 0.5391, 0.9102], ["O", 0.1399, 0.6551, 0.919], ["Si", 0.9709, 0.3975, 0.7766], ["O", 0.6643, 0.3472, 0.6391], ["O", 0.9705, 0.6459, 0.6923], ["O", 0.4722, 0.677, 0.7063], ["Si", 0.9056, 0.2034, 0.9316], ["O", 0.9028, 0.7735, 0.7518], ["O", 0.5072, 0.0178, 0.8709], ["O", 0.1436, 0.4777, 0.779], ["O", 0.8421, 0.8319, 0.6824], ["Zr", 0.0365, 0.8066, 0.719], ["O", 0.2958, 0.0588, 0.8895], ["O", 0.1183, 0.0774, 0.8543], ["O", 0.3288, 0.3515, 0.6837], ["O", 0.9761, 0.4991, 0.6392], ["Si", 0.9856, 0.5117, 0.9292], ["O", 0.8151, 0.2992, 0.8556], ["O", 0.4685, 0.8639, 0.7425], ["O", 0.3426, 0.585, 0.9015], ["O", 0.673, 0.7928, 0.7469], ["O", 0.6867, 0.8387, 0.9659], ["Si", 0.4268, 0.0314, 0.8994], ["Si", 0.3158, 0.3459, 0.6491], ["O", 0.8782, 0.9692, 0.7821], ["Si", 0.5054, 0.7331, 0.7401], ["O", 0.0622, 0.5537, 0.8579], ["Si", 0.7297, 0.7053, 0.6608], ["Si", 0.9058, 0.4565, 0.841], ["O", 0.1716, 0.3407, 0.6365], ["O", 0.4642, 0.4823, 0.6354], ["O", 0.8684, 0.1793, 0.9667], ["O", 0.6831, 0.3145, 0.9637], ["Zr", 0.8277, 0.493, 0.6676], ["O", 0.8239, 0.171, 0.6413], ["Si", 0.7425, 0.82, 0.8822], ["Si", 0.9851, 0.9914, 0.6747], ["O", 0.9029, 0.2237, 0.7732], ["Si", 0.7763, 0.3184, 0.7267], ["O", 0.1971, 0.814, 0.7398], ["Si", 0.3435, 0.9728, 0.6612], ["Si", 0.2642, 0.7674, 0.9415], ["O", 0.3196, 0.2032, 0.6357], ["Si", 0.8139, 0.82, 0.9501], ["Zr", 0.678, 0.61, 0.8373], ["O", 0.3746, 0.8866, 0.9189], ["O", 0.8281, 0.6669, 0.6375], ["O", 0.8288, 0.2625, 0.6977], ["O", 0.9726, 0.1682, 0.8238], ["O", 0.39, 0.0316, 0.77], ["O", 0.2566, 0.2637, 0.8116], ["O", 0.284, 0.1316, 0.963], ["O", 0.0036, 0.0028, 0.6391], ["O", 0.7065, 0.3962, 0.7072], ["Si", 0.231, 0.0171, 0.8555], ["O", 0.4144, 0.1241, 0.6789], ["O", 0.4959, 0.5097, 0.963], ["Zr", 0.9914, 0.7193, 0.8828], ["O", 0.3259, 0.6796, 0.9621], ["O", 0.7197, 0.696, 0.7981], ["O", 0.1558, 0.8453, 0.8538], ["O", 0.7026, 0.041, 0.8119], ["O", 0.8249, 0.6847, 0.9642], ["Zr", 0.4746, 0.7989, 0.6735], ["O", 0.6482, 0.2096, 0.7487], ["O", 0.7607, 0.7943, 0.9167], ["O", 0.5152, 0.1715, 0.9199], ["O", 0.5094, 0.4107, 0.8386], ["O", 0.4337, 0.2568, 0.7362], ["O", 0.5363, 0.0286, 0.9652], ["O", 0.6523, 0.5538, 0.6777], ["O", 0.3415, 0.5983, 0.8229], ["O", 0.7385, 0.1537, 0.9214], ["O", 0.1697, 0.3469, 0.859], ["Si", 0.4976, 0.1967, 0.7612], ["O", 0.198, 0.892, 0.6398], ["Zr", 0.151, 0.0846, 0.9265], ["Zr", 0.4874, 0.3168, 0.696], ["Si", 0.8094, 0.1286, 0.6766], ["O", 0.9706, 0.9639, 0.9634], ["O", 0.4113, 0.6134, 0.7651], ["O", 0.0493, 0.8757, 0.9116], ["O", 0.4763, 0.9882, 0.6386], ["Si", 0.1306, 0.2155, 0.8368], ["O", 0.3283, 0.851, 0.6841], ["Si", 0.8588, 0.0946, 0.7967], ["O", 0.7712, 0.9792, 0.8758], ["O", 0.8318, 0.5545, 0.8471], ["O", 0.9992, 0.3713, 0.9206]]}, "structure_after_r2scan": {"lattice_angstrom": [[9.228, 5.328, 0.0], [-9.228, 5.328, 0.0], [0.0, 0.0, 45.453]], "sites_fractional": [["Si", 0.9971, 0.5004, 0.6038], ["Si", 0.1721, 0.8422, 0.6043], ["Si", 0.0002, 0.9996, 0.6035], ["Si", 0.1622, 0.3338, 0.6009], ["Si", 0.3338, 0.6658, 0.6039], ["Si", 0.3305, 0.172, 0.6008], ["Si", 0.493, 0.4956, 0.6003], ["Si", 0.6638, 0.8236, 0.6037], ["Si", 0.4975, 0.9992, 0.6026], ["Si", 0.6634, 0.3335, 0.6037], ["Si", 0.8333, 0.6644, 0.6007], ["Si", 0.8304, 0.1658, 0.6052], ["C", 0.167, 0.6698, 0.5911], ["C", 0.3346, 0.0047, 0.5886], ["C", 0.161, 0.1653, 0.5878], ["C", 0.3293, 0.5004, 0.5875], ["C", 0.5018, 0.833, 0.5899], ["C", 0.4997, 0.3333, 0.5877], ["C", 0.6647, 0.6627, 0.5885], ["C", 0.8301, 0.9968, 0.5914], ["C", 0.6655, 0.1661, 0.5904], ["C", 0.8316, 0.4986, 0.5886], ["C", 0.0013, 0.8337, 0.5897], ["C", 0.995, 0.3321, 0.5898], ["Si", 0.1667, 0.6673, 0.5485], ["Si", 0.3336, 0.0009, 0.5474], ["Si", 0.1652, 0.166, 0.547], ["Si", 0.3323, 0.5003, 0.5469], ["Si", 0.5008, 0.8333, 0.5479], ["Si", 0.5004, 0.3331, 0.5469], ["Si", 0.666, 0.6658, 0.5471], ["Si", 0.8324, 0.9995, 0.5484], ["Si", 0.6666, 0.1667, 0.5482], ["Si", 0.8329, 0.4994, 0.5474], ["Si", 0.001, 0.8335, 0.5478], ["Si", 0.9987, 0.3329, 0.5479], ["C", 0.1667, 0.5, 0.5338], ["C", 0.3333, 0.8333, 0.5338], ["C", 0.1667, 1.0, 0.5338], ["C", 0.3333, 0.3333, 0.5338], ["C", 0.5, 0.6667, 0.5338], ["C", 0.5, 0.1667, 0.5338], ["C", 0.6667, 0.5, 0.5338], ["C", 0.8333, 0.8333, 0.5338], ["C", 0.6667, 1.0, 0.5338], ["C", 0.8333, 0.3333, 0.5338], ["C", 0.0, 0.6667, 0.5338], ["C", 0.0, 0.1667, 0.5338], ["Si", 0.1667, 0.5, 0.4921], ["Si", 0.3333, 0.8333, 0.4921], ["Si", 0.1667, 1.0, 0.4921], ["Si", 0.3333, 0.3333, 0.4921], ["Si", 0.5, 0.6667, 0.4921], ["Si", 0.5, 0.1667, 0.4921], ["Si", 0.6667, 0.5, 0.4921], ["Si", 0.8333, 0.8333, 0.4921], ["Si", 0.6667, 1.0, 0.4921], ["Si", 0.8333, 0.3333, 0.4921], ["Si", 0.0, 0.6667, 0.4921], ["Si", 0.0, 0.1667, 0.4921], ["C", 0.1667, 0.6667, 0.4782], ["C", 0.3333, 0.0, 0.4782], ["C", 0.1667, 0.1667, 0.4782], ["C", 0.3333, 0.5, 0.4782], ["C", 0.5, 0.8333, 0.4782], ["C", 0.5, 0.3333, 0.4782], ["C", 0.6667, 0.6667, 0.4782], ["C", 0.8333, 0.0, 0.4782], ["C", 0.6667, 0.1667, 0.4782], ["C", 0.8333, 0.5, 0.4782], ["C", 0.0, 0.8333, 0.4782], ["C", 0.0, 0.3333, 0.4782], ["Si", 0.1667, 0.6667, 0.4367], ["Si", 0.3333, 0.0, 0.4367], ["Si", 0.1667, 0.1667, 0.4367], ["Si", 0.3333, 0.5, 0.4367], ["Si", 0.5, 0.8333, 0.4367], ["Si", 0.5, 0.3333, 0.4367], ["Si", 0.6667, 0.6667, 0.4367], ["Si", 0.8333, 0.0, 0.4367], ["Si", 0.6667, 0.1667, 0.4367], ["Si", 0.8333, 0.5, 0.4367], ["Si", 0.0, 0.8333, 0.4367], ["Si", 0.0, 0.3333, 0.4367], ["C", 1.0, 0.5, 0.423], ["C", 0.1667, 0.8333, 0.423], ["C", 0.0, 0.0, 0.423], ["C", 0.1667, 0.3333, 0.423], ["C", 0.3333, 0.6667, 0.423], ["C", 0.3333, 0.1667, 0.423], ["C", 0.5, 0.5, 0.423], ["C", 0.6667, 0.8333, 0.423], ["C", 0.5, 1.0, 0.423], ["C", 0.6667, 0.3333, 0.423], ["C", 0.8333, 0.6667, 0.423], ["C", 0.8333, 0.1667, 0.423], ["Si", 1.0, 0.5, 0.3813], ["Si", 0.1667, 0.8333, 0.3813], ["Si", 0.0, 0.0, 0.3813], ["Si", 0.1667, 0.3333, 0.3813], ["Si", 0.3333, 0.6667, 0.3813], ["Si", 0.3333, 0.1667, 0.3813], ["Si", 0.5, 0.5, 0.3813], ["Si", 0.6667, 0.8333, 0.3813], ["Si", 0.5, 1.0, 0.3813], ["Si", 0.6667, 0.3333, 0.3813], ["Si", 0.8333, 0.6667, 0.3813], ["Si", 0.8333, 0.1667, 0.3813], ["C", 0.1667, 0.6667, 0.3675], ["C", 0.3333, 0.0, 0.3675], ["C", 0.1667, 0.1667, 0.3675], ["C", 0.3333, 0.5, 0.3675], ["C", 0.5, 0.8333, 0.3675], ["C", 0.5, 0.3333, 0.3675], ["C", 0.6667, 0.6667, 0.3675], ["C", 0.8333, 0.0, 0.3675], ["C", 0.6667, 0.1667, 0.3675], ["C", 0.8333, 0.5, 0.3675], ["C", 0.0, 0.8333, 0.3675], ["C", 0.0, 0.3333, 0.3675], ["H", 0.1667, 0.6667, 0.3439], ["H", 0.3333, 0.0, 0.3439], ["H", 0.1667, 0.1667, 0.3439], ["H", 0.3333, 0.5, 0.3439], ["H", 0.5, 0.8333, 0.3439], ["H", 0.5, 0.3333, 0.3439], ["H", 0.6667, 0.6667, 0.3439], ["H", 0.8333, 0.0, 0.3439], ["H", 0.6667, 0.1667, 0.3439], ["H", 0.8333, 0.5, 0.3439], ["H", 0.0, 0.8333, 0.3439], ["H", 0.0, 0.3333, 0.3439], ["Si", 0.9984, 0.5003, 0.0006], ["Si", 0.1726, 0.8323, 0.0002], ["Si", 0.9967, 0.9937, 0.0003], ["Si", 0.1679, 0.3354, 0.0], ["Si", 0.333, 0.6671, 0.9997], ["Si", 0.3245, 0.1587, 0.9979], ["Si", 0.5009, 0.4999, 0.9988], ["Si", 0.6679, 0.8324, 0.0016], ["Si", 0.5083, 0.0051, 0.0009], ["Si", 0.6689, 0.3287, 0.9996], ["Si", 0.832, 0.6656, 0.0004], ["Si", 0.8421, 0.1678, 0.0019], ["C", 0.1671, 0.6648, 0.0141], ["C", 0.337, 0.0004, 0.0135], ["C", 0.1626, 0.1643, 0.0131], ["C", 0.3355, 0.5019, 0.0134], ["C", 0.5003, 0.8333, 0.0131], ["C", 0.4982, 0.3288, 0.0113], ["C", 0.666, 0.6646, 0.0145], ["C", 0.8346, 0.998, 0.0149], ["C", 0.6734, 0.1678, 0.0149], ["C", 0.831, 0.4988, 0.0134], ["C", 0.0036, 0.8311, 0.0135], ["C", 0.0035, 0.3373, 0.0145], ["Si", 0.1667, 0.666, 0.0555], ["Si", 0.334, 0.0004, 0.0551], ["Si", 0.1655, 0.1659, 0.055], ["Si", 0.3337, 0.5007, 0.0551], ["Si", 0.4997, 0.8329, 0.0553], ["Si", 0.4993, 0.3321, 0.0542], ["Si", 0.6661, 0.6657, 0.0555], ["Si", 0.8338, 0.9997, 0.0559], ["Si", 0.6679, 0.167, 0.0558], ["Si", 0.8323, 0.4996, 0.0552], ["Si", 0.0009, 0.833, 0.0552], ["Si", 0.0009, 0.3344, 0.0556], ["C", 0.1667, 0.5, 0.0691], ["C", 0.3333, 0.8333, 0.0691], ["C", 0.1667, 1.0, 0.0691], ["C", 0.3333, 0.3333, 0.0691], ["C", 0.5, 0.6667, 0.0691], ["C", 0.5, 0.1667, 0.0691], ["C", 0.6667, 0.5, 0.0691], ["C", 0.8333, 0.8333, 0.0691], ["C", 0.6667, 1.0, 0.0691], ["C", 0.8333, 0.3333, 0.0691], ["C", 0.0, 0.6667, 0.0691], ["C", 0.0, 0.1667, 0.0691], ["Si", 0.1667, 0.5, 0.1108], ["Si", 0.3333, 0.8333, 0.1108], ["Si", 0.1667, 1.0, 0.1108], ["Si", 0.3333, 0.3333, 0.1108], ["Si", 0.5, 0.6667, 0.1108], ["Si", 0.5, 0.1667, 0.1108], ["Si", 0.6667, 0.5, 0.1108], ["Si", 0.8333, 0.8333, 0.1108], ["Si", 0.6667, 1.0, 0.1108], ["Si", 0.8333, 0.3333, 0.1108], ["Si", 0.0, 0.6667, 0.1108], ["Si", 0.0, 0.1667, 0.1108], ["C", 0.1667, 0.6667, 0.1247], ["C", 0.3333, 0.0, 0.1247], ["C", 0.1667, 0.1667, 0.1247], ["C", 0.3333, 0.5, 0.1247], ["C", 0.5, 0.8333, 0.1247], ["C", 0.5, 0.3333, 0.1247], ["C", 0.6667, 0.6667, 0.1247], ["C", 0.8333, 0.0, 0.1247], ["C", 0.6667, 0.1667, 0.1247], ["C", 0.8333, 0.5, 0.1247], ["C", 0.0, 0.8333, 0.1247], ["C", 0.0, 0.3333, 0.1247], ["Si", 0.1667, 0.6667, 0.1662], ["Si", 0.3333, 0.0, 0.1662], ["Si", 0.1667, 0.1667, 0.1662], ["Si", 0.3333, 0.5, 0.1662], ["Si", 0.5, 0.8333, 0.1662], ["Si", 0.5, 0.3333, 0.1662], ["Si", 0.6667, 0.6667, 0.1662], ["Si", 0.8333, 0.0, 0.1662], ["Si", 0.6667, 0.1667, 0.1662], ["Si", 0.8333, 0.5, 0.1662], ["Si", 0.0, 0.8333, 0.1662], ["Si", 0.0, 0.3333, 0.1662], ["C", 1.0, 0.5, 0.1799], ["C", 0.1667, 0.8333, 0.1799], ["C", 0.0, 0.0, 0.1799], ["C", 0.1667, 0.3333, 0.1799], ["C", 0.3333, 0.6667, 0.1799], ["C", 0.3333, 0.1667, 0.1799], ["C", 0.5, 0.5, 0.1799], ["C", 0.6667, 0.8333, 0.1799], ["C", 0.5, 1.0, 0.1799], ["C", 0.6667, 0.3333, 0.1799], ["C", 0.8333, 0.6667, 0.1799], ["C", 0.8333, 0.1667, 0.1799], ["Si", 1.0, 0.5, 0.2216], ["Si", 0.1667, 0.8333, 0.2216], ["Si", 0.0, 0.0, 0.2216], ["Si", 0.1667, 0.3333, 0.2216], ["Si", 0.3333, 0.6667, 0.2216], ["Si", 0.3333, 0.1667, 0.2216], ["Si", 0.5, 0.5, 0.2216], ["Si", 0.6667, 0.8333, 0.2216], ["Si", 0.5, 1.0, 0.2216], ["Si", 0.6667, 0.3333, 0.2216], ["Si", 0.8333, 0.6667, 0.2216], ["Si", 0.8333, 0.1667, 0.2216], ["C", 0.1667, 0.6667, 0.2355], ["C", 0.3333, 0.0, 0.2355], ["C", 0.1667, 0.1667, 0.2355], ["C", 0.3333, 0.5, 0.2355], ["C", 0.5, 0.8333, 0.2355], ["C", 0.5, 0.3333, 0.2355], ["C", 0.6667, 0.6667, 0.2355], ["C", 0.8333, 0.0, 0.2355], ["C", 0.6667, 0.1667, 0.2355], ["C", 0.8333, 0.5, 0.2355], ["C", 0.0, 0.8333, 0.2355], ["C", 0.0, 0.3333, 0.2355], ["H", 0.1667, 0.6667, 0.259], ["H", 0.3333, 0.0, 0.259], ["H", 0.1667, 0.1667, 0.259], ["H", 0.3333, 0.5, 0.259], ["H", 0.5, 0.8333, 0.259], ["H", 0.5, 0.3333, 0.259], ["H", 0.6667, 0.6667, 0.259], ["H", 0.8333, 0.0, 0.259], ["H", 0.6667, 0.1667, 0.259], ["H", 0.8333, 0.5, 0.259], ["H", 0.0, 0.8333, 0.259], ["H", 0.0, 0.3333, 0.259], ["O", 0.8573, 0.7669, 0.8651], ["Si", 0.6259, 0.1647, 0.9436], ["O", 0.289, 0.2771, 0.9134], ["O", 0.6624, 0.9805, 0.6822], ["Zr", 0.3334, 0.4491, 0.9342], ["O", 0.9897, 0.5098, 0.965], ["O", 0.175, 0.3453, 0.9644], ["Si", 0.8026, 0.7858, 0.7696], ["O", 0.6552, 0.7798, 0.641], ["O", 0.1114, 0.9754, 0.6934], ["O", 0.3145, 0.7496, 0.7883], ["O", 0.9525, 0.1045, 0.6852], ["Si", 0.3092, 0.5941, 0.7884], ["O", 0.1923, 0.8272, 0.9643], ["Zr", 0.2634, 0.5342, 0.8611], ["O", 0.9206, 0.4242, 0.746], ["O", 0.9164, 0.4186, 0.8054], ["Si", 0.4225, 0.2566, 0.8181], ["O", 0.6002, 0.6823, 0.8653], ["O", 0.3529, 0.6719, 0.6392], ["O", 0.5259, 0.2761, 0.7903], ["O", 0.9828, 0.1119, 0.9191], ["Si", 0.3536, 0.855, 0.76], ["Zr", 0.7044, 0.0768, 0.8535], ["O", 0.3717, 0.0984, 0.8329], ["O", 0.8785, 0.5291, 0.91], ["O", 0.1407, 0.6484, 0.9195], ["Si", 0.977, 0.3823, 0.7759], ["O", 0.6651, 0.3429, 0.6394], ["O", 0.9744, 0.6352, 0.6929], ["O", 0.4813, 0.6713, 0.7047], ["Si", 0.9063, 0.1956, 0.9318], ["O", 0.9234, 0.7682, 0.752], ["O", 0.5128, 0.0083, 0.8714], ["O", 0.1495, 0.4646, 0.7791], ["O", 0.842, 0.8238, 0.6825], ["Zr", 0.056, 0.7983, 0.7191], ["O", 0.2997, 0.0517, 0.8886], ["O", 0.1199, 0.0559, 0.8513], ["O", 0.3326, 0.3455, 0.6843], ["O", 0.9792, 0.4962, 0.6391], ["Si", 0.9873, 0.5037, 0.9296], ["O", 0.8217, 0.2865, 0.8563], ["O", 0.4879, 0.8543, 0.7431], ["O", 0.3425, 0.5735, 0.9008], ["O", 0.6809, 0.7646, 0.7459], ["O", 0.6867, 0.835, 0.9658], ["Si", 0.4301, 0.0246, 0.8992], ["Si", 0.3182, 0.3418, 0.6496], ["O", 0.8774, 0.9508, 0.7819], ["Si", 0.5163, 0.7184, 0.7389], ["O", 0.074, 0.5349, 0.8566], ["Si", 0.7282, 0.6985, 0.661], ["Si", 0.9153, 0.4418, 0.8407], ["O", 0.1743, 0.3372, 0.637], ["O", 0.4655, 0.4789, 0.6358], ["O", 0.8714, 0.1736, 0.9669], ["O", 0.6832, 0.3096, 0.9637], ["Zr", 0.8309, 0.4887, 0.667], ["O", 0.8287, 0.1668, 0.6413], ["Si", 0.7456, 0.8068, 0.8818], ["Si", 0.9865, 0.9807, 0.6747], ["O", 0.9105, 0.209, 0.7716], ["Si", 0.7839, 0.3114, 0.726], ["O", 0.2112, 0.7943, 0.7402], ["Si", 0.344, 0.9679, 0.6611], ["Si", 0.2647, 0.7628, 0.9419], ["O", 0.3216, 0.1997, 0.636], ["Si", 0.8133, 0.8153, 0.9502], ["Zr", 0.6871, 0.5941, 0.8372], ["O", 0.375, 0.8806, 0.9191], ["O", 0.8274, 0.6618, 0.6376], ["O", 0.8373, 0.2564, 0.6974], ["O", 0.9832, 0.1587, 0.8218], ["O", 0.4011, 0.0181, 0.7694], ["O", 0.2687, 0.2507, 0.8107], ["O", 0.2836, 0.1266, 0.9632], ["O", 0.0036, 0.9943, 0.6392], ["O", 0.7121, 0.388, 0.7068], ["Si", 0.2367, 0.002, 0.8548], ["O", 0.4158, 0.1189, 0.6789], ["O", 0.4956, 0.5059, 0.9631], ["Zr", 0.9986, 0.7086, 0.8832], ["O", 0.3265, 0.6762, 0.9623], ["O", 0.7325, 0.6767, 0.7975], ["O", 0.1648, 0.83, 0.8545], ["O", 0.7102, 0.0328, 0.8113], ["O", 0.8241, 0.6807, 0.9644], ["Zr", 0.4769, 0.7957, 0.6729], ["O", 0.6574, 0.2004, 0.748], ["O", 0.7618, 0.7878, 0.9167], ["O", 0.5171, 0.1658, 0.9195], ["O", 0.521, 0.3934, 0.839], ["O", 0.4411, 0.2463, 0.7363], ["O", 0.5361, 0.0248, 0.9653], ["O", 0.6542, 0.5476, 0.6783], ["O", 0.3554, 0.5767, 0.8212], ["O", 0.7394, 0.1465, 0.9219], ["O", 0.1793, 0.3274, 0.8585], ["Si", 0.5064, 0.1844, 0.7607], ["O", 0.199, 0.8861, 0.6397], ["Zr", 0.1511, 0.0762, 0.9269], ["Zr", 0.4921, 0.3116, 0.6961], ["Si", 0.8151, 0.1223, 0.6762], ["O", 0.9701, 0.9593, 0.9633], ["O", 0.4153, 0.5945, 0.7626], ["O", 0.0526, 0.8681, 0.9111], ["O", 0.477, 0.9835, 0.6387], ["Si", 0.1389, 0.1998, 0.8351], ["O", 0.3297, 0.8474, 0.6844], ["Si", 0.8647, 0.0817, 0.7956], ["O", 0.7761, 0.9661, 0.8743], ["O", 0.8457, 0.5443, 0.8468], ["O", 0.0013, 0.3638, 0.9211]]}, "definitions": "The barrier for holes is the channel's valence edge less the insulator's, and that for electrons is the insulator's conduction edge less the channel's. By our own rule, the glass's valence edge passes over one filled level for every 20 anions, which in oxides usually puts it 0.2 to 0.7 eV under the highest, and with nitrogen can put it further. Its conduction edge passes over up to as many empty levels that are spread over fewer than ten atoms.", "run_times": ["r²SCAN and HSE06 on the channel's crystal (8 atoms): 8 s on 16 vCPUs (Intel Xeon).", "melt, quench and vibrations of the glass with PET-MAD, 6 runs (111 atoms): 1,100 to 2,789 s each on 4 vCPUs (AMD EPYC, Intel Xeon).", "r²SCAN relaxation of the glass in the DFT code, 6 runs (111 atoms): 137 to 367 s each on 16 vCPUs (AMD EPYC, Intel Xeon).", "levels of the glass in the DFT code, once with HSE06 and twice with dielectric-dependent PBE0, 6 runs (111 atoms): 236 to 490 s each on 16 vCPUs (AMD EPYC, Intel Xeon).", "melt and quench of the insulator on the channel with PET-MAD, 10 runs (282 atoms): 1,177 to 1,919 s each on 16 vCPUs (AMD EPYC).", "r²SCAN relaxation of the stack in the DFT code, 10 runs (378 atoms): 155 to 318 s each on 16 vCPUs (AMD EPYC, Intel Xeon)."]}